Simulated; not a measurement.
{"formula": "SrSnS2F", "space_group": "P4/nmm", "property": "electric field gradients and quadrupole couplings", "method": {"name": "r²SCAN", "program": "dft", "known_error": "In our tests on 74 crystals, 83 quadrupole couplings of various elements lay typically 10% from the measured ones, and within 25% four times in five, though small ones can be far off."}, "notes": ["The gradients are for atoms at rest. Vzz is the tensor's principal value of largest size. A coupling is the size of eQVzz/h, for the isotope's tabulated quadrupole moment Q (Stone, IAEA, INDC(NDS)-0833, 2021). A site's number counts its element's sites in the structure's order.", "Spin–orbit coupling is left out, which can move the gradients at and beside Sn. In our tests it moved some heavy elements' by next to nothing, and Bi's in Bi₂Se₃ by over half."], "caution": "Some of these results are doubtful; see the notes after them.", "structure": {"origin_choice": 2, "cell": {"a": 3.918, "c": 13.925}, "sites": [["Sr", "2c", 0.25, 0.25, 0.1066], ["Sn", "2c", 0.25, 0.25, 0.6264], ["S", "2c", 0.25, 0.25, 0.3997], ["S", "2c", 0.25, 0.25, 0.7994], ["F", "2a", 0.75, 0.25, 0]], "relaxed_in": "r²SCAN", "starting_structure": "a calculated one from the Alexandria database"}, "values": {"sites": {"Sr": {"Vzz_1e21_V_per_m2": 1.51, "asymmetry": 0.0, "isotope": "87Sr", "quadrupole_coupling_size_MHz": 11.1, "highest_NQR_line_MHz": 1.85}, "Sn": {"Vzz_1e21_V_per_m2": -19.3, "asymmetry": 0.0}, "S1": {"Vzz_1e21_V_per_m2": -13.4, "asymmetry": 0.0, "Vzz_axis": "along c", "isotope": "33S", "quadrupole_coupling_size_MHz": 22.5, "highest_NQR_line_MHz": 11.3}, "S2": {"Vzz_1e21_V_per_m2": 12.4, "asymmetry": 0.0, "Vzz_axis": "along c (towards a neighbouring Sn)", "isotope": "33S", "quadrupole_coupling_size_MHz": 20.9, "highest_NQR_line_MHz": 10.4}, "F": {"Vzz_1e21_V_per_m2": 1.7, "asymmetry": 0.0}}}, "ground_state": {"method": "r²SCAN", "program": "dft", "energy_above_hull_meV_per_atom": 81, "magnetic_order": "none"}, "notes_on_the_results": {"notes": ["By Löwdin's projections, S1's p orbital along the axis of Vzz holds 1.74 electrons, and the two across it 1.42 each on average; S2's p orbital along the axis of Vzz holds 1.35 electrons, and the two across it 1.70 each on average. These counts move charge from anions to cations, so they compare only between sites with like neighbours, and to about 0.03 electron. In our tests such counts followed large changes of a gradient, but not always those of about 10%.", "At Sr, Sn and F, a coarser mesh of k-points may change the gradient by up to a quarter, or by 0.04 × 10²¹ V/m² where it is small."]}, "run_times": {"this_property": ["r²SCAN single point with electric field gradients (10 atoms, 1,800 k-points): 18 s on 16 vCPUs (AMD EPYC).", "r²SCAN single point with electric field gradients (10 atoms, 864 k-points): 20 s on 4 vCPUs (AMD EPYC).", "r²SCAN single point (10 atoms, 400 k-points): 20 s on 4 vCPUs (AMD EPYC).", "Together these used 7.5 vCPU-minutes."]}}